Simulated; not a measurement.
{"formula": "W3BC", "space_group": "Cmcm", "property": "Bader charges", "method": {"name": "r²SCAN, with Bader's analysis of the density", "program": "our DFT code", "known_error": "In our tests on over 100 crystals, our DFT code's and VASP's mean charges of an element differed by 0.01 e in the median, and by about 0.3 e at most, in perchlorates, where our DFT code's match a calculation with all the electrons."}, "notes": ["Sites are numbered by element in the order of the structure's list, and are given only where an element's atoms differ by 0.05 e or more.", "A Bader charge is not an oxidation state: in a salt it's usually smaller, and in an alloy it also counts how the atoms share the space.", "Our own script averages the atoms' charges, and gives any maximum of the density on a bond between two like atoms of a non-metal or metalloid to those atoms.", "Electrons between the atoms, as in an electride, count as an atom's unless the density has a maximum there.", "The values leave out spin–orbit coupling."], "values": {"mean_charges_e": {"W": 0.93, "B": -1.08, "C": -1.72}, "charges_of_unlike_sites_e": {"W1": 1.01, "W2": 0.89}, "mean_basin_volumes_Å3": {"W": 13.2, "B": 9.3, "C": 9.3}}, "structure": {"cell": {"a": 3.09, "b": 9.972, "c": 7.555}, "sites": [["W", "4c", 0, 0.0893, 0.25], ["W", "8f", 0, 0.357, 0.0651], ["B", "4c", 0, 0.7469, 0.25], ["C", "4a", 0, 0, 0]], "relaxed_in": "r²SCAN", "starting_structure": "a calculated one from the Open Quantum Materials Database"}, "ground_state": {"method": "r²SCAN", "program": "our DFT code", "energy_above_hull_meV_per_atom": 83, "magnetic_order": "none"}, "run_times": {"this_property": ["Our DFT code, r²SCAN single point with Bader charges (10 atoms, 800 k-points): 54 s on 4 vCPUs (Intel Xeon)."]}}